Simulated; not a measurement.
{"formula": "C8H11N5O3", "space_group": "P-1", "property": "Bader charges", "method": {"name": "r²SCAN+rVV10, with Bader's analysis of the density", "program": "our DFT code", "known_error": "In our tests on over 100 crystals, our DFT code's and VASP's mean charges of an element differed by 0.01 e in the median, and by about 0.3 e at most, in perchlorates, where our DFT code's match a calculation with all the electrons."}, "notes": ["Sites are numbered by element in the order of the structure's list, and are given only where an element's atoms differ by 0.05 e or more.", "A Bader charge is not an oxidation state: in a salt it's usually smaller, and in an alloy it also counts how the atoms share the space.", "Our own script averages the atoms' charges, and gives any maximum of the density on a bond between two like atoms of a non-metal or metalloid to those atoms.", "The remaining notes are on the crystal's structure and ground state.", "In a crystal of molecules, the gap in r²SCAN+rVV10 was typically 35 to 45% narrower than by G₀W₀ in our tests."], "structure": {"cell": {"a": 8.049, "b": 8.311, "c": 8.656, "alpha": 72.54, "beta": 62.17, "gamma": 64.57}, "sites": [["C", "2i", 0.0394, 0.1838, 0.1714], ["C", "2i", 0.0534, 0.7184, 0.949], ["C", "2i", 0.0526, 0.1951, 0.4452], ["C", "2i", 0.1493, 0.6093, 0.1674], ["C", "2i", 0.1963, 0.5613, 0.6492], ["C", "2i", 0.2063, 0.555, 0.92], ["C", "2i", 0.4156, 0.8765, 0.7114], ["C", "2i", 0.436, 0.2998, 0.7539], ["H", "2i", 0.0511, 0.8437, 0.4262], ["H", "2i", 0.0949, 0.1441, 0.8174], ["H", "2i", 0.1023, 0.2923, 0.4572], ["H", "2i", 0.1566, 0.5956, 0.2926], ["H", "2i", 0.1804, 0.0773, 0.3964], ["H", "2i", 0.3348, 0.9173, 0.9617], ["H", "2i", 0.3901, 0.2073, 0.8718], ["H", "2i", 0.457, 0.2521, 0.64], ["H", "2i", 0.4252, 0.6907, 0.2639], ["H", "2i", 0.4533, 0.2727, 0.1138], ["H", "2i", 0.4691, 0.2167, 0.3852], ["O", "2i", 0.1782, 0.0383, 0.1549], ["O", "2i", 0.2516, 0.4947, 0.5169], ["O", "2i", 0.2794, 1.0043, 0.675], ["N", "2i", 0.0196, 0.7508, 0.1099], ["N", "2i", 0.0426, 0.7269, 0.6813], ["N", "2i", 0.2662, 0.4862, 0.0555], ["N", "2i", 0.2798, 0.4765, 0.7728], ["N", "2i", 0.4364, 0.8403, 0.8621]], "relaxed_in": "r²SCAN+rVV10", "starting_structure": "a measured one from the Crystallography Open Database"}, "values": {"mean_charges_e": {"C": 1.0, "H": 0.21, "O": -1.25, "N": -1.31}, "charges_of_unlike_sites_e": {"C1": 1.43, "C2": 0.45, "C3": 0.31, "C4": 1.07, "C5": 1.92, "C6": 1.0, "C7": 1.54, "C8": 0.32, "H1": 0.07, "H2": 0.56, "H3": 0.06, "H4": 0.17, "H5": 0.1, "H6": 0.5, "H7": 0.06, "H8": 0.09, "H9": 0.07, "H10": 0.51, "H11": 0.09, "N1": -1.36, "N2": -1.24, "N3": -1.26, "N4": -1.33, "N5": -1.37}, "mean_basin_volumes_Å3": {"C": 7.0, "H": 4.9, "O": 17.1, "N": 13.6}}, "ground_state": {"method": "r²SCAN+rVV10", "program": "our DFT code", "energy_above_hull_meV_per_atom": 142, "magnetic_order": "none"}, "run_times": {"this_property": ["Our DFT code, r²SCAN+rVV10 single point with Bader charges (54 atoms, 120 k-points): 25 s on 16 vCPUs (AMD EPYC)."]}}